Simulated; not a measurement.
{"formula": "KNiF3", "space_group": "Pm-3m", "property": "the elastic constants, and the bulk, shear and Young's moduli", "method": {"name": "small strains, starting from the crystal as relaxed in LAK", "program": "VASP 6.6.1", "run_in": "LAK", "as_run": ["VASP strained the relaxed crystal, in LAK."], "in_general": "The cell is strained slightly along each independent direction, its atoms are relaxed, and the elastic constants are read from the stresses, in the ground state's own method and magnetic order. The moduli are Hill's means for a dense polycrystal at 0 K. They say how a perfect crystal gives at first, and nothing of when it yields or breaks. Our DFT code, VASP or ABINIT gives the forces and stresses, and our own scripts fit the constants to them. Outside our DFT code they also relax the atoms, and they correct VASP's stress for its cutoff."}, "notes": ["VASP strained the relaxed crystal, in LAK."], "structure": {"cell": {"a": 4.02}, "sites": [["K", "1a", 0, 0, 0], ["Ni", "1b", 0.5, 0.5, 0.5], ["F", "3c", 0, 0.5, 0.5]], "relaxed_in": "LAK", "starting_structure": "a measured one from the Crystallography Open Database"}, "values": {"bulk_modulus_in_GPa": 92, "shear_modulus_in_GPa": 46, "Young's_modulus_in_GPa": 118}, "notes_on_the_results": {"notes": ["Elastic constants in GPa (atoms relaxed under strains of about 1%): C₁₁ = 171, C₁₂ = 53.2, C₄₄ = 38.8.", "A polycrystal, by Hill's mean: bulk modulus 92.4 GPa, shear modulus 45.8 GPa, Young's modulus 118 GPa, Poisson's ratio 0.29."]}, "run_times": {"this_calculation": ["The learned potential PET-OMat, finite-difference Hessian to precondition DFT's relaxation, 3 runs (10 atoms): 1 s each on 4 vCPUs (AMD EPYC), summing to 3 s.", "VASP, LAK relaxation in a fixed cell for the elastic constants, 3 runs (10 atoms, 5×5×5 k-mesh, spin-polarised, 1 step): 1.7 to 11 min each on 16 vCPUs, summing to 16 min.", "Together these used 4.2 vCPU-hours."]}}